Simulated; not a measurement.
{"formula": "Sr2PtAu3Al4", "space_group": "P-4m2", "property": "electric field gradients and quadrupole couplings", "method": {"name": "r²SCAN", "program": "dft", "known_error": "In our tests on 74 crystals, 83 quadrupole couplings of various elements lay typically 10% from the measured ones, and within 25% four times in five, though small ones can be far off."}, "notes": ["Spin–orbit coupling is left out, which can move the gradients at and beside Pt and Au. In our tests it moved some heavy elements' by next to nothing, and Bi's in Bi₂Se₃ by over half."], "caution": "Some of these results are doubtful; see the notes after them.", "structure": {"cell": {"a": 4.474, "c": 10.429}, "sites": [["Sr", "2g", 0, 0.5, 0.2454], ["Pt", "1a", 0, 0, 0], ["Au", "1b", 0.5, 0.5, 0], ["Au", "2g", 0, 0.5, 0.6321], ["Al", "1c", 0.5, 0.5, 0.5], ["Al", "1d", 0, 0, 0.5], ["Al", "2g", 0, 0.5, 0.8826]], "relaxed_in": "r²SCAN", "starting_structure": "a calculated one from the Alexandria database"}, "values": {"sites": null}, "ground_state": {"method": "r²SCAN", "program": "dft", "energy_above_hull_meV_per_atom": 38, "magnetic_order": "none"}, "notes_on_the_results": {"notes": ["The gradients are for atoms at rest. Vzz is the tensor's principal value of largest size, in 10²¹ V/m², and η its asymmetry. C_Q is the size of eQVzz/h, for ¹⁹⁷Au, which has spin 3/2 and Q = +547 mb (Stone, IAEA, INDC(NDS)-0833, 2021). A site's number counts its element's sites in the structure's order. None is given as a value, since a gradient at Au didn't settle.", "At Au1, Vzz = +12.5 along c and η = 0, so ¹⁹⁷Au has C_Q = 166 MHz and its NQR line at 82.8 MHz.", "The gradient at Au2 didn't settle, since its Vzz of about −0.43 changes by 0.21 on a coarser mesh of k-points.", "By Löwdin's projections, Au1's d orbitals hold 9.59 electrons, and dxy + dx²−y² − (dxz + dyz)/2 − dz² is −0.01, with z along the axis of Vzz. These counts move charge from anions to cations, so they compare only between sites with like neighbours, and to about 0.03 electron. A positive imbalance makes Vzz more positive, but uneven p orbitals, which aren't counted, often outweigh it.", "Vzz at other sites: Sr +1.40, Pt +13.9, Al1 −0.54, Al2 −0.57, Al3 +0.48.", "At another element's site that isn't called unsure, a coarser mesh of k-points may change the gradient by up to a quarter, or by 0.04 × 10²¹ V/m² where it is small."]}, "run_times": {"this_property": ["r²SCAN single point with electric field gradients (10 atoms, 1,960 k-points, 800 eV cutoff): 74 s on 16 vCPUs (AMD EPYC).", "r²SCAN single point with electric field gradients (10 atoms, 864 k-points, 800 eV cutoff): 1.8 min on 4 vCPUs (AMD EPYC).", "r²SCAN single point (10 atoms, 432 k-points): 33 s on 4 vCPUs (AMD EPYC).", "Together these used 29 vCPU-minutes."]}}